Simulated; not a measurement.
{"formula": "Cs3K3MgF8", "space_group": "R-3m", "property": "band gap", "method": {"name": "HSE06, without phonons or spin–orbit coupling, but for the values that name the coupling", "program": "dft"}, "structure": {"cell": {"a": 7.591, "c": 19.936}, "sites": [["Cs", "9d", 0.5, 0, 0.5], ["K", "9e", 0.5, 0, 0], ["Mg", "3a", 0, 0, 0], ["F", "6c", 0, 0, 0.2624], ["F", "18h", 0.1293, 0.8707, 0.0578]], "relaxed_in": "r²SCAN", "starting_structure": "a calculated one from the Alexandria database"}, "values": {"band_gap_eV": 6.59, "gap_type": "direct", "valence_top_at": "Γ", "conduction_bottom_at": "Γ", "least_direct_gap_eV": 6.59, "band_gap_with_spin_orbit_eV": 6.58}, "ground_state": {"method": "r²SCAN", "program": "dft", "energy_above_hull_meV_per_atom": 64, "band_gap_eV": 5.44, "magnetic_order": "none"}, "notes_on_the_results": {"notes": ["The gap with spin–orbit coupling is HSE06's, less the 0.01 eV that the coupling takes from the gap in r²SCAN on this structure."], "on_the_method": {"known_error": "In our tests on 19 halides to which it gave over 6 eV, HSE06 was 2 eV narrower than the measured gap on average."}}, "run_times": {"this_property": ["HSE06 single point with band energies (15 atoms, 16 k-points, bands at 3 k-points): 17 s on 16 vCPUs (Intel Xeon).", "r²SCAN+SOC single point with band energies (15 atoms, 3×3×3 k-mesh, with a search for the band edges over many further k-points): 12 s on 16 vCPUs (Intel Xeon).", "Together these used 7.7 vCPU-minutes.", "Of these, the runs added for a study of the band edges with spin–orbit coupling (methods run: r²SCAN+SOC) used 3.2 vCPU-minutes.", "A calculation may also rest on runs that weren't added for it."]}}